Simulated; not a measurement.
{"formula": "Sc2RhAl", "space_group": "P4/mmm", "property": "optical response and colour of a metal", "method": {"name": "r²SCAN", "program": "dft", "known_error": "In our tests on 21 metals, its reflectance near 633 nm missed the measured one by 4 percentage points in the median, but by 19 to 28 in copper, TiN and AuAl₂, and in an earlier test by 38 in VN."}, "notes": ["The spectrum is that of independent particles, without local fields or spin–orbit coupling. The free electrons' damping isn't calculated, but taken as 0.1 eV. The transitions between bands are smeared by 0.1 eV, and their lifetimes, which would smooth peaks and dips, are left out.", "A reflectance is a flat surface's at normal incidence, and the colour is that of its mirror reflection in daylight. They and ε are means over polarisations. The film is free-standing and has that mean ε, and the sunlight is AM1.5G. The sphere is far smaller than the wavelength, and a value for a range is a mean over photon energy.", "The lowest plasmon is taken as the first energy at which ε₁ rises through zero with an ε₂ under 2, or under 5 if that zero is sharp. The strongest peak of energy loss can lie far higher. Over 8 eV ε₁ often grazes zero, so the plasmon can be many eV wide, and another zero could have counted. Its energy hasn't been tested against measurement."], "values": {"unscreened_plasma_energy_of_free_electrons_eV": 4.59, "least_unscreened_plasma_energy_over_polarisations_eV": 4.35, "polarisation_of_plasmon_and_onset": "none, as they are those of the mean ε", "lowest_plasmon_eV": 13.47, "interband_onset_eV": null, "reflectance_percent": {"450 nm": 50, "550 nm": 53, "633 nm": 53, "650 nm": 53}, "permittivity_at_633_nm": {"ε1": 2.0, "ε2": 21}, "interband_ε2": {"0.5 eV": 16, "0.75 eV": 13, "1 eV": 18, "1.25 eV": 23, "1.5 eV": 25, "2 eV": 20, "3 eV": 11, "5 eV": 10}, "colour_CIELAB": {"L*": 78, "a*": -1, "b*": 3, "C*": 3}, "sunlight_absorbed_by_an_opaque_piece_percent": 46, "daylight_through_a_10_nm_film_percent": 23, "width_of_hyperbolic_range_eV": 0.0, "absorption_of_a_small_sphere_in_water_um2_per_um3": {"400 to 700 nm": 16, "700 to 1350 nm": 5.6}, "mean_interband_ε2_from_800_to_2500_nm": 19}, "structure": {"cell": {"a": 3.299, "c": 6.598}, "sites": [["Sc", "2g", 0, 0, 0.2334], ["Rh", "1c", 0.5, 0.5, 0], ["Al", "1d", 0.5, 0.5, 0.5]], "relaxed_in": "r²SCAN", "starting_structure": "a calculated one from the Alexandria database"}, "ground_state": {"method": "r²SCAN", "program": "dft", "energy_above_hull_meV_per_atom": 30, "magnetic_order": "none"}, "notes_on_the_results": {"notes": ["The free electrons' plasma energy is 4.59 eV (4.7 across c and 4.3 along c). The mean ε₁ first rises through zero at 0.90 eV, but with an ε₂ of 18 that is too damped to count as a plasmon. The lowest zero that is sharp, or has little loss, is the plasmon at 13.47 eV.", "Up to 8 eV, the mean ε₂ of the transitions between bands has local peaks of 26 at 1.4 eV and 15 at 4.4 eV. It is already over 1 at 0.3 eV, the lowest energy that is looked at, so no onset is given. A clear window, in which it stays under 1 just above the plasmon, is looked for only where the plasmon lies under 5 eV.", "Between 0.5 and 5 eV, a small sphere of it in water absorbs with its most prominent peak at 3.16 eV, where its cross-section for each volume is 29 μm² per μm³ and ε is −0.93 + 7.9i for the polarisation that absorbs most. By 5 eV that cross-section has risen further, to 53. The sphere's plasmon needs ε₁ near −3.5 and a small ε₂.", "From 2.86 eV to 3.21 eV, ε₁ is negative for one polarisation and positive for another, and that is the widest of several such stretches. But to count as hyperbolic it has to be larger in size than ε₂ in both, and no such range is 0.05 eV wide. Within that stretch it comes nearest at 3.16 eV, where ε is 1.3 + 12i across c and −0.93 + 7.9i along c."]}, "run_times": {"this_property": ["r²SCAN single point with independent-particle optics (4 atoms, 800 k-points, 400-point k-mesh for the optics, 60 bands, k·p interpolation between the k-points): 29 s on 4 vCPUs (AMD EPYC)."]}}